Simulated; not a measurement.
{"formula": "Sc5Ga2Sb2", "space_group": "Cmce", "property": "Mössbauer parameters", "of": {"nucleus": "121Sb"}, "method": {"name": "r²SCAN", "program": "dft", "known_error": "In our tests its isomer shifts missed 16 measured ones by 0.5 mm/s on average, and its quadrupole couplings missed 83 measured ones of various elements, three of them Sb's, by 10% in the median."}, "notes": ["The parameters are for atoms at rest. Velocities are for the γ ray of 37.13 keV. The coupling is eQVzz, for the ground level's tabulated quadrupole moment Q of −543 mb (Stone, IAEA, INDC(NDS)-0833, 2021).", "The hyperfine field rests on the calculated magnetic order, leaves out its orbital and dipolar parts, and isn't given as a value. At Sb in Pd₂MnSb it was 15% too large (Phys. Rev. C 13, OSTI 7362589).", "The isomer shift is against InSb, from the density at the nucleus by a straight line that is fitted to the measured shifts of 16 sites. In our tests that line put InSb itself at +0.47 mm/s, and not at zero. How well it ranks similar crystals hasn't been tested.", "Spin–orbit coupling is left out, which can move the gradients at and beside Sb. In our tests it moved some heavy elements' by next to nothing, and Bi's in Bi₂Se₃ by over half.", "The gradients are those of the magnetic state, whose order, uneven filling of the orbitals or slight distortion can give a site a gradient or an asymmetry that the structure's symmetry forbids.", "Where the asymmetry is near 1, the signs and Vzz's axis say little."], "caution": "The crystal's structure or ground state is in some doubt; see the notes after the results.", "values": {"sites": {"Sb": {"isomer_shift_mm_per_s": 1.35, "quadrupole_coupling_mm_per_s": -0.78, "Vzz_1e21_V_per_m2": 1.77, "asymmetry": 0.94, "Vzz_axis": "at 90° to its shortest bond (to Sc)", "contact_hyperfine_field_T": null}}}, "structure": {"cell": {"a": 14.41, "b": 7.448, "c": 7.454}, "sites": [["Sc", "4a", 0, 0, 0], ["Sc", "16g", 0.1275, 0.168, 0.3325], ["Ga", "8f", 0, 0.1279, 0.6266], ["Sb", "8d", 0.2058, 0, 0]], "relaxed_in": "r²SCAN", "starting_structure": "a calculated one from the Alexandria database"}, "ground_state": {"method": "r²SCAN", "program": "dft", "energy_above_hull_meV_per_atom": 0, "magnetic_order": "ferromagnetic", "kind_of_order_is_decided_in_this_method": false}, "notes_on_the_results": {"notes": ["At Sb the calculation gives a contact hyperfine field of −3.2 T, counted as positive along the crystal's net spin moment.", "By Löwdin's projections, Sb's valence shell holds 1.59 s and 4.07 p electrons, of which the p orbital along the axis of Vzz holds 1.35 electrons, and the two across it 1.36 each on average. These counts move charge from anions to cations, so they compare only between sites with like neighbours, and to about 0.03 electron. In our tests an imbalance of under 0.2 electron followed the gradient poorly. In a few test crystals an s electron was worth about −19 mm/s of shift, and a p electron +1.", "The remaining notes are on the crystal's structure and ground state.", "The magnetic order is undecided, since the lowest states are too close to rank with confidence. DFT often gives a metal weak moments that the real one lacks, so this one's may not be real."]}, "run_times": {"this_property": ["r²SCAN single point with electric field gradients, 2 runs (18 atoms, spin-polarised): 70 s (300 k-points) and 1.9 min (560 k-points) on 16 vCPUs (AMD EPYC).", "r²SCAN single point (18 atoms, 300 k-points, spin-polarised): 69 s on 16 vCPUs (AMD EPYC).", "Together these used 67 vCPU-minutes."]}}